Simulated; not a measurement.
{"formula": "LaOs2B2", "space_group": "Fddd", "property": "orbital make-up of the electronic states", "method": {"name": "r²SCAN, with Löwdin's projections of the states", "program": "our DFT code", "known_error": "In our tests on 61 crystals, our DFT code and VASP agreed within 0.05 eV on a centre and 1 point on a share nine times in ten, but another choice of orbitals often changes a share by 10 to 60% of itself, and typically moves a centre by 0.1 eV, or by 0.3 for an early metal's d and 0.7 for a metal's p."}, "notes": ["Our DFT code projects the states on free atoms' orbitals, made orthogonal by Löwdin's method, and our own script averages over energy, so counts and shares are approximate.", "A shell's centre is the mean energy of the middle 80% of its filled states, over all its element's atoms, and its marks are the means around their 10% and 90% points. Its count includes its share of the bonds, so a formally empty shell has one too.", "Energies are from the Fermi level, and states are counted down to −12 eV, or −17 for La 5d and B 2p. A shell may have gaps between its marks, so its centre is a mean and needn't be a level. Weight in a distant band can pull a mark far out, and the centre too.", "Densities of states are of both spins, and are converged to about 5%, except beside narrow peaks and in dips. Those at the Fermi level are averaged over about 0.1 eV, so beside a steep edge they take in its tail.", "The rest of the states lies in shells that aren't named, such as most elements' outer s, or in no orbital, as between the atoms. Most metals' empty p shells aren't projected on, so their neighbours' counts and shares take in part of that weight.", "The d shell of La is wide enough to take in part of the neighbours' states, so its weight in the filled states and at the Fermi level can be too high.", "The f shell of La is empty in the free atom, so its count is mixed in from other states, and its weight in the filled states and at the Fermi level depends much on the projection.", "These states are calculated without spin–orbit coupling, which would split Os 5d."], "structure": {"origin_choice": 2, "cell": {"a": 6.581, "b": 9.183, "c": 10.181}, "sites": [["La", "8a", 0.125, 0.125, 0.125], ["Os", "16g", 0.125, 0.125, 0.4883], ["B", "16f", 0.125, 0.4442, 0.125]], "relaxed_in": "r²SCAN", "starting_structure": "a calculated one from the Materials Project"}, "values": {"filled_shells": {"La 5d": {"electrons_per_atom": 2.0, "centre_eV": -2.87, "lower_mark_eV": -7.6, "upper_mark_eV": -0.6}, "La 4f": {"electrons_per_atom": 0.2, "centre_eV": -1.66, "lower_mark_eV": -4.9, "upper_mark_eV": -0.3}, "Os 5d": {"electrons_per_atom": 6.9, "centre_eV": -2.76, "lower_mark_eV": -6.1, "upper_mark_eV": -0.6}, "B 2p": {"electrons_per_atom": 2.5, "centre_eV": -3.54, "lower_mark_eV": -6.2, "upper_mark_eV": -1.4}}, "states_at_the_fermi_level_per_eV_per_atom": 0.31, "mean_states_per_eV_per_atom_in_ranges_from_the_fermi_level": {"−1.5 to 0 eV": 0.75, "−0.3 to 0 eV": 0.48, "0 to 0.3 eV": 0.3, "0 to 1.5 eV": 0.33}, "shares_at_the_fermi_level_percent": {"Os 5d": 60, "B 2p": 14, "La 5d": 12, "La 4f": 4, "the rest": 10}, "states_at_the_fermi_level_per_eV_per_atom_of_its_element": {"La 5d": 0.19, "La 4f": 0.056, "Os 5d": 0.47, "B 2p": 0.11}}, "ground_state": {"method": "r²SCAN", "program": "our DFT code", "energy_above_hull_meV_per_atom": 0, "magnetic_order": "none"}, "notes_on_the_results": {"notes": ["Within 1.5 eV of the Fermi level the density of states, per eV and atom and averaged over about 0.1 eV, is highest (1.26) at the lower end of that range. Within 1.5 eV of the Fermi level it is lowest (0.23) at +0.70 eV."]}, "run_times": {"this_property": ["Our DFT code, r²SCAN single point with density of states (10 atoms, 8×8×8 k-mesh, 14×14×14 k-mesh for the density of states): 27 s on 16 vCPUs (AMD EPYC)."]}}